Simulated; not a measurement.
{"property": "capture of carriers at a defect's level", "host": "wurtzite AlN", "formula": "AlN", "space_group": "P6_3mc", "defect": "N on a site of Al", "symbol": "N_Al", "level": "(0/-1)", "method": "Every value is calculated by DFT, and not measured, in our plane-wave PAW DFT code. Each is under its method's name: the screened hybrid HSE06; DD-r²SCAN, which is r²SCAN with a share of 1/ε∞ = 0.236 of unscreened exact exchange; the middle-range hybrid HISS; or plain r²SCAN, whose gap is too narrow. The cell has 160 sites, on r²SCAN's lattice, with one mean-value k-point and smooth cutoffs centred on 480 eV (HSE06 and HISS) and 510 eV (DD-r²SCAN and r²SCAN). Each charge's start came from a search of many sites, shapes and spins in r²SCAN and HSE06. HSE06 relaxed those starts. To find two states that a downhill path joins, one charge's structure is then given the other charge and relaxed. Each method relaxed both states at those spins, and followed each along the line through the minima, with closed shells kept unpolarised. Lower electronic states were searched for at both minima's structures, and not at the other points. The points take a looser SCF tolerance than the default, which moved a test's energy by under 0.2 meV. Where the carrier leaves its orbital on the defect, the difference of the two curves is extended as a straight line. Levels have Kumagai and Oba's correction (Phys. Rev. B 89, 195205), and count from that method's own band edges. The ions beyond the cell are added, as a second vibration that a point charge displaces, to the relaxation energies, Huang–Rhys factors, light, barriers and cross-sections. Cross-sections follow Alkauskas, Yan and Van de Walle (Phys. Rev. B 90, 075202), on each method's anharmonic curves. All take HSE06's electron–phonon coupling with the bands within 26 meV of the edge, uncorrected for the cell's charge, and a point charge's Sommerfeld factor at HSE06's harmonic mean mass. That analysis is by our own code. There is no spin–orbit coupling, dispersion term, vibrational entropy or narrowing of the gap by vibrations.", "lab_check": {"result": "This kind missed most of the marks that were set before it was compared with measurements. Only its levels passed. The figures are HSE06's, mostly for Si, Ge and GaN, and no gate oxide or silicon nitride was checked.", "levels": "Passed in HSE06 and DD-r²SCAN, and missed in the other two. 55 of 57 were found, and missed by 0.13 eV on average (10% of the gap), and by up to 0.67. DD-r²SCAN's missed by 0.13, HISS's by 0.18 and r²SCAN's by 0.28. Differences within a host missed by 0.14 eV, which is 90% of their mean size, though those over 0.2 eV had the right sign in 93% of pairs. The only three in oxides (Ga₂O₃ and ZnO) were all about 0.4 eV too shallow (34 to 71% of their depth). HSE06's gaps of GaN and AlN are 8% too narrow, and the other hybrids' 5 to 16% too wide. Oxides' gaps may be further off.", "relaxation_energies": "Missed. 20 were too large by 0.17 eV on average (53% of the measured mean), as an offset and not a factor, and the other hybrids' were larger still. In GaN about 0.07 eV of that comes from how the measured ones are defined. Changes within a host were good to 28%, and those over 0.1 eV had the right sign in 96% of pairs. Ten phonon energies were 37% too low, largely as they leave out the ions beyond the cell.", "light": "Missed. All 16 energies were too low, by 0.45 eV on average (17%; DD-r²SCAN's missed by 12% and HISS's by 11%) and by up to 1.3 in ZnO, though changes over 0.2 eV within a host all had the right sign. Ten widths in GaN were within 11% on average, but their order was unreliable.", "cross_sections": "Missed badly. 30 of 44 got a value. The 16 that release under three times their relaxation energy were off by a median factor of 10, and by up to 10⁵. The other 14 were off by a median factor of about 6,000, and by up to 10¹⁰ or more, nearly all too low, as were all 7 at attractive centres.", "barriers": "Missed. The cross-sections' own had a value for only 11, which missed by 0.02 eV on average, or as much as their size. Of the 16 classical barriers on the curves, 8 were under 0.1 eV, and the rest were 0.12 to 2.3 eV. So a high barrier or a small cross-section here doesn't show that the real capture is slow."}, "known_error": "A random sample, of 69 levels of 25 defects, was repeated in HSE06 in a cell about twice as large, at one k-point. In gaps over 2 eV the levels moved by 0.3% of the gap on average, the relaxation energies by 1.5% of their mean and the barriers by 5% of theirs. In narrower gaps those were 1.3%, 7% and 27%, the last mostly in a few cases. Cross-sections typically moved under twofold, but at worst by over 10⁵ (in Ge). By the later, fuller set of those repeats, about one in nine distances between the minima, and one in seven Huang–Rhys factors, moved by 10% or more. Searching 26 crossings in all coordinates changed their barriers by about 20% of their mean, and lowered 5 by over 0.1 eV. In a small cell, VASP's HSE06 repeated 172 sums of the two relaxation energies to 0.3% of their mean in the wider gaps, and to 0.5% in the narrower. In one more it ended in another electronic state, and was 55% higher. A barrier that rests on an extended curve is rough. Searching 47 defects again, with three times the random moves, found a state that was over 0.1 eV lower at 5 of their 154 stable charges (3%), all in oxides.", "definitions": "Q is the mass-weighted distance along the straight line from the higher charge's minimum (x = 0) to the lower's (x = 1). A charge's relaxation energy is its energy at the other's structure above its own minimum. Its phonon energy is from the cell's curvature along Q about that minimum, and its Huang–Rhys factor counts the phonons in its relaxation. A barrier on the curves is the least classical energy at which the two states meet, with the carrier at its band's edge. Tunnelling or a crossing off the line can make a real activation energy far lower, and a repulsive centre's field adds to it. Marcus's is (released − λ)²/4λ, for the mean relaxation energy λ, where the two are within twofold. A capture is inverted if it releases more than the final charge's relaxation energy. Light's energies are vertical ones, between the level and that band's edge. They're given where they lie in the gap and both charges keep the carrier on the defect, and don't show that it glows. A width is at half height, for a Gaussian. It takes one vibration along the line for all those in the cell, and so is narrower than they would give wherever soft and stiff ones both take part. A cross-section is for direct capture by many phonons alone, into one final structure, and is the coefficient over √(3kT/m), with the density-of-states mass. It leaves out capture through excited or hydrogen-like states, other vibrations, Auger capture and light, so a real one can be far larger. The carrier is taken to be in its band, though many oxides trap holes by themselves. A host's atom between the sites, with an empty site beside it, has sometimes just swung aside by about 1 Å, with its bonds whole. A small v is a vacancy.", "notes_with_values_in_HSE06_unless_they_name_another_method": ["Some of these results are doubtful; see the notes after them."], "band_gap_eV": {"HSE06": 5.59, "DD-r²SCAN": 6.65, "HISS": 6.62, "r²SCAN": 4.91}, "level_above_valence_band_eV": {"HSE06": 3.03, "DD-r²SCAN": 3.29, "HISS": 3.41, "r²SCAN": 2.28}, "distance_between_the_minima_u½Å": {"HSE06": 3.52, "DD-r²SCAN": 3.57, "HISS": 3.75, "r²SCAN": 3.23}, "longest_move_of_an_atom_Å": {"HSE06": 0.57, "DD-r²SCAN": 0.57, "HISS": 0.61, "r²SCAN": 0.52}, "part_of_each_relaxation_energy_from_ions_beyond_the_cell_eV": 0.2, "states": [{"charge": 0, "net_spin_μB": 0, "structure_in_HSE06": "One N lies 0.94 Å from a 4-fold site of Al, with 3 N at 1.51 to 1.53 Å.", "relaxation_energy_eV": {"HSE06": 1.33, "DD-r²SCAN": 1.35, "HISS": 1.63, "r²SCAN": 0.95}, "phonon_energy_meV": {"HSE06": 66, "DD-r²SCAN": 65, "HISS": 74, "r²SCAN": 54}, "Huang_Rhys_factor": {"HSE06": 19.0, "DD-r²SCAN": 20.0, "HISS": 21.0, "r²SCAN": 16.0}}, {"charge": -1, "net_spin_μB": 1, "structure_in_HSE06": "One N lies between the sites, with 2 N at 1.45 to 1.47 Å and 1 Al at 2.19 Å. A 4-fold site of Al is empty, 1.05 Å from the N.", "relaxation_energy_eV": {"HSE06": 2.44, "DD-r²SCAN": 2.69, "HISS": 2.93, "r²SCAN": 2.22}, "phonon_energy_meV": {"HSE06": 40, "DD-r²SCAN": 42, "HISS": 43, "r²SCAN": 41}, "Huang_Rhys_factor": {"HSE06": 58.0, "DD-r²SCAN": 61.0, "HISS": 65.0, "r²SCAN": 51.0}}], "electron_capture": {"reaction": "N_Al(0) + e⁻ → N_Al(-1)", "centre": "neutral", "energy_released_eV": {"HSE06": 2.57, "DD-r²SCAN": 3.36, "HISS": 3.2, "r²SCAN": 2.62}, "barrier_rests_on_an_extended_curve_in": "r²SCAN", "barrier_on_the_curves_eV": {"HSE06": 0.01, "HISS": 0.05, "r²SCAN": 0.02}, "Marcus's_barrier_eV": {"HSE06": 0.06, "DD-r²SCAN": 0.22, "HISS": 0.09}, "emitted_light_eV": {"HSE06": 0.13, "DD-r²SCAN": 0.67, "HISS": 0.27, "r²SCAN": 0.4}, "its_width_at_0_K_eV": {"DD-r²SCAN": 0.51}, "absorbed_light_that_frees_the_carrier_eV": {"HSE06": 3.89, "DD-r²SCAN": 4.71, "HISS": 4.83, "r²SCAN": 3.57}, "direct_multiphonon_cross_section_at_300_K_cm²": {"HSE06": 3.7e-14, "DD-r²SCAN": 7.1e-16, "HISS": 2e-14, "r²SCAN": 1.7e-14}, "its_range_among_the_hybrids_in_decades": 1.7, "in_HSE06": {"coupling_eV_per_u½Å": 0.053, "coupling_taken_at": "N_Al(-1)", "Sommerfeld_factor_at_300_K": 1.0, "coefficient_at_300_K_cm³_per_s": 7.8e-07, "cross_section_cm²": {"150 K": 5.2e-14, "450 K": 2.9e-14}, "its_activation_energy_near_300_K_eV": -0.01}}, "hole_capture": {"reaction": "N_Al(-1) + h⁺ → N_Al(0)", "centre": "attractive", "energy_released_eV": {"HSE06": 3.03, "DD-r²SCAN": 3.29, "HISS": 3.41, "r²SCAN": 2.28}, "barrier_on_the_curves_eV": {"HSE06": "not found, as the level stops moving", "DD-r²SCAN": "not found, as the level stops moving", "HISS": "not found, as the level stops moving", "r²SCAN": "not found, as the level stops moving"}, "Marcus's_barrier_eV": {"HSE06": 0.17, "DD-r²SCAN": 0.2, "HISS": 0.14}, "emitted_light_eV": {"HSE06": 1.7, "DD-r²SCAN": 1.94, "HISS": 1.79, "r²SCAN": 1.33}, "its_width_at_0_K_eV": {"HSE06": 0.43, "DD-r²SCAN": 0.43, "HISS": 0.42, "r²SCAN": 0.42}, "absorbed_light_that_frees_the_carrier_eV": {"HSE06": 5.47, "DD-r²SCAN": 5.98, "HISS": 6.34, "r²SCAN": 4.51}, "no_cross_section": "The curves give none."}, "agreement_between_methods": {"the_level_lies": {"in the gap's upper half": "HSE06 and HISS", "in the gap's lower half": "DD-r²SCAN and r²SCAN"}, "the_electron's_capture_is": {"inverted": "HSE06, DD-r²SCAN, HISS and r²SCAN"}, "the_hole's_capture_is": {"inverted": "HSE06, DD-r²SCAN, HISS and r²SCAN"}, "range_of_λ_among_the_hybrids_as_percent_of_its_mean": 19}, "atoms_in_HSE06": {"orbital_that_takes_the_carrier": "By Löwdin's projections at x = 0.4 and one k-point, which can make like atoms differ, it has 36% on N1 (mostly p), 30% on N3 (mostly p), 7% on N4 (mostly p) and 6% on N2 (mostly p), and 2% on the half of the atoms that is furthest from the defect.", "bonds_and_near_distances_that_change_most_Å_from_0_to_-1": ["N3–N1 1.533 → 2.447", "Al1–N1 2.363 → 2.598", "Al4–N3 1.995 → 1.780", "Al3–N3 1.986 → 1.791", "Al2–N1 2.384 → 2.190", "N3–Al1 1.930 → 1.796"], "columns": "atom | place at x = 0, in Å from the defect's middle | move to x = 1, in Å | moments at x = 0 and 1, in μB | Bader charges likewise", "nearest_atoms": ["N1 | 0.00 0.00 0.00 | -0.16 0.29 0.16 | 0.00 0.54 | -0.20 -0.28", "N2 | -0.61 -0.35 1.33 | -0.11 0.12 0.09 | 0.00 0.07 | -1.60 -1.62", "N3 | 0.64 -1.15 -0.78 | 0.37 -0.37 -0.22 | 0.00 0.10 | -1.61 -2.31", "N4 | -0.67 1.14 -0.78 | -0.14 0.13 0.09 | 0.00 0.10 | -1.61 -1.59", "Al1 | 2.32 -0.36 -0.25 | -0.04 -0.09 -0.06 | 0.00 0.00 | 2.48 2.49", "Al2 | 0.85 2.21 -0.26 | -0.02 -0.01 0.04 | 0.00 0.02 | 2.48 2.49", "Al3 | 0.71 -1.29 -2.76 | 0.09 -0.09 -0.01 | 0.00 0.01 | 2.48 2.48", "Al4 | 0.69 -3.08 -0.27 | 0.11 -0.08 -0.06 | 0.00 0.01 | 2.48 2.48"]}, "curves_in_HSE06": {"columns": "x | Q in u½Å | the cell's energy in eV above its own minimum, of N_Al(0) | of N_Al(-1). Brackets mark a point that the curve leaves out, as one charge's electrons are changing their state there or before it, and a dash one that wasn't obtained.", "points": ["-0.43 | -1.53 | 2.680 | (5.338)", "-0.35 | -1.23 | 1.452 | 4.084", "-0.25 | -0.89 | 0.610 | 3.193", "-0.22 | -0.76 | 0.415 | 2.972", "0.00 | 0.00 | 0.000 | 2.240", "0.20 | 0.70 | 0.151 | 1.618", "0.40 | 1.41 | 0.402 | 0.903", "0.60 | 2.11 | 0.627 | 0.386", "0.80 | 2.81 | 0.850 | 0.095", "1.00 | 3.52 | 1.127 | 0.000", "1.24 | 4.37 | 1.588 | 0.138", "1.51 | 5.30 | 2.270 | 0.593", "1.78 | 6.27 | 3.195 | 1.385", "2.09 | 7.34 | 4.448 | 2.580"]}, "host_crystal": {"primitive_cell_Å": ["3.1071 0.0000 0.0000", "-1.5536 2.6908 0.0000", "0.0000 0.0000 4.9789"], "supercell_matrix": [[-4, 0, 0], [1, -2, 2], [2, 5, 0]], "nearest_image_Å": 12.4, "means_over_directions_in_r²SCAN": {"optical_permittivity": 4.24, "static_permittivity": 8.23, "mean_longitudinal_optical_phonon_meV": 113}, "masses_of_one_band_and_valley_in_HSE06": {"electron": {"density_of_states": 0.3, "harmonic_mean": 0.3}, "hole": {"density_of_states": 1.6, "harmonic_mean": 0.64}}}, "notes_on_the_results": {"notes_with_values_in_HSE06_unless_they_name_another_method": ["At the other charge's structure N_Al(0) has a lower electronic state than the one whose values are given: by 0.20 eV in HSE06 (net spin 0 μB), 0.41 eV in DD-r²SCAN (net spin 0 μB), 0.46 eV in HISS (net spin 0 μB) and 0.11 eV in r²SCAN (net spin 0 μB).", "This N_Al(-1) lies 0.15 eV above the lowest that was found at that charge, and so is metastable. The level between the two charges' lowest states is at 2.88 eV from the valence band's edge.", "In HSE06, DD-r²SCAN, HISS and r²SCAN the level stops moving along the line before it reaches the valence band. An excited state, which an extended curve may follow, or other motions could still take it there, so this doesn't show that holes are captured slowly.", "In HISS an atom moves by over 0.6 Å, so one straight vibration describes the change only roughly.", "In r²SCAN the carrier changes its orbital on the defect between the minima. The curves keep to one orbital, so barriers beyond that change are less sure."]}, "run_times": ["HSE06 relaxation and search for lower electronic states in our DFT code, 4 runs (160 atoms): 14 to 23 s each on one H200.", "HSE06 in our DFT code: both charges' relaxations, the points of both curves, and the searches for lower electronic states (160 atoms): 107 s on one H200.", "HSE06 relaxation of the perfect supercell, and band edges in the primitive cell, in our DFT code (160 atoms): 16 s on one H200.", "HSE06 electron–phonon couplings with the band edges in our DFT code (160 atoms): 68 s on one H200.", "DD-r²SCAN in our DFT code: both charges' relaxations, the points of both curves, and the searches for lower electronic states (160 atoms): 136 s on one H200.", "DD-r²SCAN relaxation of the perfect supercell, and band edges in the primitive cell, in our DFT code (160 atoms): 17 s on one H200.", "HISS in our DFT code: both charges' relaxations, the points of both curves, and the searches for lower electronic states (160 atoms): 156 s on one H200.", "HISS relaxation of the perfect supercell, and band edges in the primitive cell, in our DFT code (160 atoms): 34 s on one H200.", "r²SCAN in our DFT code: both charges' relaxations, the points of both curves, and the searches for lower electronic states (160 atoms): 289 s on 32 vCPUs (AMD EPYC).", "r²SCAN relaxation of the perfect supercell, and band edges in the primitive cell, in our DFT code (160 atoms): 12 s on one H200."]}